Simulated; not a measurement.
{"formula": "Cs6Br5", "space_group": "C2/m", "property": "effective masses", "method": {"name": "r²SCAN+rVV10 without spin–orbit coupling or phonons, as the bare bands' conductivity masses, averaged over each edge's carriers at 300 K", "program": "The DFT code and BoltzTraP2 26.3.1", "known_error": "We have no test on magnets, whose masses depend strongly on the functional."}, "notes": ["A carrier's mass is the harmonic mean over directions.", "The distance to the next band is the least at one k-point, among the states within 0.1 eV of the edge.", "The moments are held in their order, which a real crystal may have lost at 300 K. Another order, even of nearly the same energy, can halve or double a heavy mass.", "The remaining notes are on the crystal's structure and ground state.", "r²SCAN+rVV10 can choose the wrong magnetic order, or give one to a crystal that really has none."], "structure": {"cell": {"a": 8.867, "b": 15.355, "c": 8.867, "beta": 109.5}, "sites": [["Cs", "4i", 0.25, 0, 0.7508], ["Cs", "8j", 0.2502, 0.1666, 0.2503], ["Br", "2a", 0, 0, 0], ["Br", "4g", 0, 0.3325, 0], ["Br", "4h", 0, 0.1665, 0.5]], "relaxed_in": "r²SCAN+rVV10", "starting_structure": "a calculated one from the Alexandria database"}, "values": {"electron_mass_mₑ": 1.5, "electron_masses_by_direction_mₑ": {"along a": 1.0, "normal to the ab plane": 1.8, "along b": 2.1}, "electron_density_of_states_mass_mₑ": 2.2, "effective_density_of_conduction_states_at_300_K_per_cm3": 8.4e+19, "distance_to_the_next_conduction_band_of_its_spin_eV": 0.49, "hole_mass_mₑ": 2.7, "hole_masses_by_direction_mₑ": {"at 3° from the normal to the bc plane": 1.9, "at 3° from c": 3.1, "along b": 3.9}, "hole_density_of_states_mass_mₑ": 2.5, "effective_density_of_valence_states_at_300_K_per_cm3": 9.8e+19, "distance_to_the_next_valence_band_of_its_spin_eV": "over 3"}, "ground_state": {"method": "r²SCAN+rVV10", "program": "dft", "energy_above_hull_meV_per_atom": 54, "magnetic_order": "antiferromagnetic"}, "notes_on_the_results": {"notes": ["Holes: 1.88 mₑ at 3° from the normal to the bc plane, 3.14 at 3° from c and 3.90 along b, with a harmonic mean of 2.71. Their density-of-states mass, with all bands and valleys, is 2.48 mₑ. At the edge's own wavevector, the next band of its spin lies 4.42 eV lower. Among the states within 0.1 eV of the edge, that vertical distance falls to about 4.27 eV.", "The magnetic cell is twice as large as the crystal's primitive cell. That folds the bands, so the next band can be the same one, brought from another wavevector.", "The remaining notes are on the crystal's structure and ground state.", "Each spin is spread over several atoms or lies between them. The spin density's absolute value adds up to 0.94 μB per formula unit, and the moments within atomic spheres, without their signs, to 0.11. The state that counts as parallel spins has a net moment of 1.00 μB per formula unit."]}, "run_times": {"this_property": ["r²SCAN+rVV10 single point with band energies, 5 runs (22 atoms, 45 k-points, spin-polarised): from 36 s (bands at 18 k-points) to 6.2 min (bands at 320 k-points) on 16 vCPUs (Intel Xeon), summing to 20 min.", "BoltzTraP2, band interpolation and Boltzmann transport (22 atoms, 6 bands, 371 irreducible k-points): 3 s on 4 vCPUs (AMD EPYC).", "Together these used 5.3 vCPU-hours."]}}